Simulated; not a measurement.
{"formula": "Rb3LaAc2Te6", "space_group": "C2/m", "property": "band gap", "method": {"name": "HSE06, without phonons or spin–orbit coupling, but for the values that name the coupling", "program": "dft", "known_error": "In our tests on 150 semiconductors to which it gave 1 to 4 eV, HSE06 missed the measured gap by 0.3 eV on average, and was up to about 1 eV too narrow in ionic ones."}, "notes": ["HSE06's band edges were sought on its k-mesh, at points where the ground state's bands lie at or near their edges, and where its own levels pointed to a narrower gap. So a place that symmetry doesn't fix is usually taken from those bands, and is only rough.", "The change that spin–orbit coupling makes to the gap is from HSE06 made self-consistent with it.", "In our tests on 16 gaps under 4 eV, HSE06 with the coupling was 0.2 eV narrower than measured on average, and it can be 1 eV narrower in an ionic crystal.", "Coordinates of k are in the reciprocal axes of the conventional cell."], "values": {"band_gap_eV": 2.44, "gap_type": "indirect", "valence_top_at": "Γ", "conduction_bottom_at": "zone-boundary point k = (0, 1, 0)", "least_direct_gap_eV": 2.74, "least_direct_gap_at": "near k = (0.03, 0.89, −0.03)", "band_gap_with_spin_orbit_eV": 2.13, "least_direct_gap_with_spin_orbit_eV": 2.59}, "structure": {"cell": {"a": 8.319, "b": 14.409, "c": 8.876, "beta": 108.22}, "sites": [["Rb", "2a", 0, 0, 0], ["Rb", "4g", 0, 0.3316, 0], ["La", "2d", 0, 0.5, 0.5], ["Ac", "4h", 0, 0.1664, 0.5], ["Te", "4i", 0.2456, 0, 0.715], ["Te", "8j", 0.2345, 0.3369, 0.7144]], "relaxed_in": "r²SCAN+rVV10", "starting_structure": "a calculated one from the Alexandria database"}, "ground_state": {"method": "r²SCAN+rVV10", "program": "dft", "energy_above_hull_meV_per_atom": 2, "band_gap_eV": 2.1, "band_gap_with_spin_orbit_eV": 1.83, "magnetic_order": "none"}, "run_times": {"this_property": ["HSE06 single point with band energies, 2 runs (12 atoms): 20 s (8 k-points, bands at 1 k-point) and 36 s (18 k-points, bands at 6 k-points) on 32 vCPUs (Intel Xeon).", "HSE06+SOC single point with band energies (12 atoms, 8 k-points, bands at 1 k-point): 12 min on 32 vCPUs (Intel Xeon).", "Together these used 6.9 vCPU-hours."]}}